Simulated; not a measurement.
{"formula": "CeNiRu2B2", "space_group": "Cmmm", "property": "plasma frequency and Fermi velocity", "method": {"name": "r²SCAN", "program": "The DFT code and BoltzTraP2 26.3.1", "known_error": "In our tests on 28 metals, its plasma frequencies missed the measured ones by 13% in the median and were mostly too high, most of all in the magnets Fe and FeSn, at 1.7 and 2.6 times the measured."}, "notes": ["BoltzTraP2 interpolated the bands from 443 irreducible k-points. The sums over the Fermi surface are at 300 K, without spin–orbit coupling. The plasma frequency is Drude's, unscreened. All electrons are taken to have one mean free path λ, which isn't calculated. Correlations that make electrons heavier are left out.", "These are the figures of the magnetic order that is given, and can change much with that order.", "Where Ce's 4f states lie at the Fermi level, their correlation can make the real velocity and plasma frequency far lower.", "The remaining notes are on the crystal's structure and ground state.", "r²SCAN leaves the 4f electron of trivalent Ce at the Fermi level, which can make an insulator a metal. A partly filled 4f shell has several states in r²SCAN, and a calculation can end in one that is up to 0.1 eV per atom above the lowest."], "caution": "The crystal's structure or ground state is in some doubt; see the notes after the results.", "values": {"plasma_frequency_eV": 3.37, "rms_fermi_velocity_1e5_m_per_s": 2.95, "resistivity_times_mean_free_path_1e-16_ohm_m2": 16.7, "lowest_plasma_frequency_eV": 2.93, "highest_plasma_frequency_eV": 3.86, "resistivity_times_mean_free_path_along_best_axis_1e-16_ohm_m2": 11.7, "resistivity_times_mean_free_path_along_worst_axis_1e-16_ohm_m2": 24.4, "spin_polarisation_of_current_percent": -35}, "structure": {"cell": {"a": 5.568, "b": 8.891, "c": 3.022}, "sites": [["Ce", "2a", 0, 0, 0], ["Ni", "2c", 0.5, 0, 0.5], ["Ru", "4f", 0.25, 0.25, 0.5], ["B", "4i", 0, 0.3393, 0]], "relaxed_in": "r²SCAN", "starting_structure": "a calculated one, made by putting other elements into a structure from the Materials Project or the Crystallography Open Database and relaxing it with the learned potential PET-OMat"}, "ground_state": {"method": "r²SCAN", "program": "dft", "energy_above_hull_meV_per_atom": 0, "magnetic_order": "ferromagnetic", "kind_of_order_is_decided_in_this_method": false}, "notes_on_the_results": {"notes": ["The plasma frequency is 3.86 eV along c, 3.27 along b and 2.93 along a, with a root mean square of 3.37.", "The resistivity times λ is 11.7 × 10⁻¹⁶ Ω m² along c, 18.9 along b and 24.4 along a, with a harmonic mean of 16.7.", "The mean plasma frequency is 1.92 eV for the majority spin and 2.77 eV for the minority spin, which add in squares. In these sums the two spins have 0.43 and 0.19 states per eV and atom, with root-mean-square velocities of 2.01 and 4.37 × 10⁵ m/s. With one relaxation time, the current's spin polarisation is 35%, in favour of the minority spin.", "The remaining notes are on the crystal's structure and ground state.", "The magnetic order is undecided, since the lowest states are too close to rank with confidence. DFT often gives a metal weak moments that the real one lacks, so this one's may not be real."]}, "run_times": {"this_property": ["r²SCAN single point with band energies, 3 runs (6 atoms, 1,152 k-points, spin-polarised): from 17 s (bands at 168 k-points) to 31 s (bands at 443 k-points) on 16 vCPUs (Intel Xeon), summing to 67 s.", "BoltzTraP2, band interpolation and Boltzmann transport, 2 runs (6 atoms, 7 bands): 8 s (168 irreducible k-points) and 11 s (443 irreducible k-points) on 4 vCPUs (AMD EPYC).", "Together these used 19 vCPU-minutes."]}}